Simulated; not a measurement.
{"formula": "Y3Co2Si3", "space_group": "Cmcm", "property": "magnetic ground state among collinear orders", "method": {"name": "r²SCAN", "program": "dft", "known_error": "On metals of V to Ni other than oxides and halides in our tests, it told rightly whether a magnet has a net moment or is an antiferromagnet in 82 of 96, made strong magnets' net moments 14% too large on average, and gave moments to 13 of 22 that have no magnetic order. Its competing phases and elements may have used any of our builds. Put on one zero, their energies agreed within 0.13 meV per atom in nine of ten, but about one magnetic run in fifty ended in another state."}, "notes": ["The moments are spins alone, and a site's is that within a sphere whose radius is about 0.4 of its atom's shortest bond.", "A label such as Y1 counts that element's sites, in the structure's order.", "r²SCAN puts the magnetic metals Cr, Fe and Co too low in energy beside many of their compounds, so one that has been made can seem unstable, most of all where that element is among its competing phases.", "Plain r²SCAN's moments in the antiferromagnetic metals that we tested were about right where the measured ones are large, but 1 to 2 μB too high where those are about 2 μB or less. Plain r²SCAN also gives moments, small or large, to many metals that have no magnetic order."], "caution": "Some of these results are doubtful; see the notes after them.", "structure": {"cell": {"a": 4.12, "b": 10.338, "c": 13.718}, "sites": [["Y", "4c", 0, 0.1331, 0.25], ["Y", "8f", 0, 0.4164, 0.1109], ["Co", "8f", 0, 0.2886, 0.5829], ["Si", "4c", 0, 0.8273, 0.25], ["Si", "8f", 0, 0.1218, 0.0396]], "relaxed_in": "r²SCAN", "starting_structure": "a calculated one from the Materials Project"}, "values": {"magnetic_order": "antiferromagnetic", "kind_of_order_is_decided_in_this_method": false, "net_moment_μB_per_formula_unit": 0.0, "site_moments_μB": {"Y1": [0.04, -0.04], "Co": [1.16, -1.16]}, "list_of_orders": [{"order": "the ground state's order (spins opposed in none of the Co–Co pairs at 3.17 Å, none at 4.58 Å and all at 4.93 Å)", "energy_meV_per_magnetic_atom": -5.8}, {"order": "parallel spins", "energy_meV_per_magnetic_atom": 0}, {"order": "spins opposed in 1/4 of the Co–Co pairs at 3.17 Å, none at 4.58 Å and all at 4.93 Å", "energy_meV_per_magnetic_atom": 9.3}, {"order": "spins opposed in none of the Co–Co pairs at 3.17 Å, all at 4.58 Å and all at 4.93 Å", "energy_meV_per_magnetic_atom": 22}, {"order": "spins opposed in all of the Co–Co pairs at 3.17 Å, none at 4.58 Å and all at 4.93 Å", "energy_meV_per_magnetic_atom": 57}]}, "ground_state": {"method": "r²SCAN", "program": "dft", "energy_above_hull_meV_per_atom": 22}, "notes_on_the_results": {"notes": ["By their coarse meshes of k-points, the list's energies can be several meV off.", "The magnetic order is undecided, since the lowest states are too close to rank with confidence. One of them has a net moment of 1.8 μB per formula unit, and the values are for another. Spins are parallel out to 4.58 Å, and opposed in all of the Co–Co pairs at 4.93 Å and in all at 5.56 Å.", "This is the lowest state found from 15 collinear starts. The list's distances and energies, per Co, are from rougher runs with fewer k-points, on the structure relaxed from parallel spins. With the full k-points, and relaxed only where that promised a gain, this state lies 3.7 meV per Co below parallel spins. Relaxing this order promised next to no gain, so its structure is the one to which the parallel start relaxed. The list leaves out further states, from +33 up."]}}